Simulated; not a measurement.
{"material": "amorphous Ga₀.₉Er₀.₁O₁.₀₉N₀.₂₇ on GaN", "family": "amorphous insulators on GaN and silicon carbide", "design": {"channel": "GaN", "host": "Ga", "guest": "Er", "share": 0.1, "nitrogen": 0.2}, "what": "one periodic stack of amorphous Ga₀.₉Er₀.₁O₁.₀₉N₀.₂₇ and GaN(0001), with two interfaces", "formula": "Er6Ga171H18N137O69", "method": "Quenched from the melt with the learned potential PET-MAD, and partly relaxed in r²SCAN (our DFT code) with the channel's inner planes held. The barriers use this stack's line-up, HSE06 edges for the channel, and dielectric-dependent PBE0 edges for the vibrating glass. The channel is two mirrored halves, whose backs are capped with hydrogen and face each other across a gap.", "check_against_measurements": {"summary": "Barriers for holes were compared with 18 photoemission values from three groups, mostly of simple oxides on GaN. A change of insulator within one group's values was 0.63 eV off, against 1.03 eV for predicting no change, but among the metal oxides alone it was hardly better than predicting no change. Barriers for electrons failed the same check (1.6 eV off, no better than no change), and oxynitrides, the interface's own dipole and the other properties are unchecked.", "properties": {"barrier for holes": {"bar": "missed, with an error in a change of 0.63 eV, where 0.5 was allowed and predicting no change gives 1.03", "least_change_taken_as_resolved": "0.65 eV"}}, "failed": {"barrier for electrons": "an error in a change of 1.63 eV, against a bar of 0.50 and 1.60 for predicting no change"}}, "known_limit": "Against 12 measured cases on GaN and SiC, ten of this method's conduction edges were within about 0.8 eV, as often high as low. MgO's was about 3 eV too low, and that of an oxide of Al and Ti 1.5 eV too high. So a change in the barrier for electrons between insulators was no better than predicting none. Where our DFT code holds a lanthanide's 4f shell in the core, it uses pslibrary's PAW files with an added f projector. That projector was set by agreement with VASP, so a repeat in VASP isn't wholly independent.", "caveats": ["The learned potential treated Er as Y. DFT has Er with its 4f shell in the core, so the edges leave out any 4f levels.", "By our own rule, a cell is partly crystallised if its cations' strongest Bragg peak is over half a perfect crystal's. Glassy ones have 0.15 to 0.4 of it, and some lie between.", "The hybrid's gaps of these glasses can miss those of real films by about 2 eV either way. Silica's is 9.9 eV against a measured 8.9 (Afanas'ev and Stesmans, 2000), and MgO's barriers on GaN are 2.3 eV for holes and 0.1 for electrons, against a measured 1.2 and 2.8 (Supardan and colleagues, 2019)."], "against_photoemission": "This very pair wasn't compared. In the check's Ga₂O₃ on GaN, the insulator's conduction edge over the channel's valence edge is 0.38 eV below one group's measured value, and the barrier for holes is within 0.1 eV of one group's measured value. Nitrogen moves the valence edge, and this design may miss by another amount.", "quench_ps": 13.8, "partly_crystallised": false, "strongest_bragg_peak_of_the_cations": 0.297, "barriers_ev": {"electrons": 0.076, "holes": 0.658}, "r2scan_gap_at_one_k_point_ev": 1.834, "largest_force_left_ev_angstrom": 0.078, "structure_from_learned_potential": {"lattice_angstrom": [[9.567, 5.524, 0.0], [-9.567, 5.524, 0.0], [0.0, 0.0, 48.097]], "sites_fractional": [["Ga", 0.0057, 0.5079, 0.5825], ["Ga", 0.1765, 0.8393, 0.5839], ["Ga", 0.0017, 0.0005, 0.5864], ["Ga", 0.1665, 0.3342, 0.5812], ["Ga", 0.3376, 0.6692, 0.582], ["Ga", 0.3414, 0.1698, 0.5828], ["Ga", 0.5056, 0.502, 0.5834], ["Ga", 0.6726, 0.8387, 0.5865], ["Ga", 0.5089, 0.0041, 0.5815], ["Ga", 0.6737, 0.3397, 0.5822], ["Ga", 0.8371, 0.6715, 0.5817], ["Ga", 0.8388, 0.1764, 0.5834], ["N", 0.1728, 0.6724, 0.5692], ["N", 0.3408, 0.0039, 0.5696], ["N", 0.169, 0.1642, 0.5711], ["N", 0.3374, 0.501, 0.5703], ["N", 0.5071, 0.8351, 0.57], ["N", 0.5048, 0.3363, 0.5694], ["N", 0.6698, 0.6728, 0.5702], ["N", 0.8387, 0.0059, 0.5723], ["N", 0.6726, 0.1726, 0.5692], ["N", 0.8387, 0.5061, 0.569], ["N", 0.0071, 0.8395, 0.5709], ["N", 0.0025, 0.3397, 0.5688], ["Ga", 0.1672, 0.6675, 0.5291], ["Ga", 0.334, 0.0002, 0.5292], ["Ga", 0.1664, 0.1651, 0.5298], ["Ga", 0.3343, 0.5002, 0.5294], ["Ga", 0.5016, 0.8334, 0.5295], ["Ga", 0.5005, 0.3337, 0.5291], ["Ga", 0.6668, 0.6679, 0.5297], ["Ga", 0.834, 0.0003, 0.5305], ["Ga", 0.6677, 0.1676, 0.529], ["Ga", 0.8341, 0.5007, 0.5289], ["Ga", 0.0015, 0.8348, 0.5299], ["Ga", 0.9997, 0.3341, 0.5289], ["N", 0.0, 0.5, 0.516], ["N", 0.1667, 0.8333, 0.516], ["N", 0.0, 0.0, 0.516], ["N", 0.1667, 0.3333, 0.516], ["N", 0.3333, 0.6667, 0.516], ["N", 0.3333, 0.1667, 0.516], ["N", 0.5, 0.5, 0.516], ["N", 0.6667, 0.8333, 0.516], ["N", 0.5, 0.0, 0.516], ["N", 0.6667, 0.3333, 0.516], ["N", 0.8333, 0.6667, 0.516], ["N", 0.8333, 0.1667, 0.516], ["Ga", 0.0, 0.5, 0.4754], ["Ga", 0.1667, 0.8333, 0.4754], ["Ga", 0.0, 0.0, 0.4754], ["Ga", 0.1667, 0.3333, 0.4754], ["Ga", 0.3333, 0.6667, 0.4754], ["Ga", 0.3333, 0.1667, 0.4754], ["Ga", 0.5, 0.5, 0.4754], ["Ga", 0.6667, 0.8333, 0.4754], ["Ga", 0.5, 0.0, 0.4754], ["Ga", 0.6667, 0.3333, 0.4754], ["Ga", 0.8333, 0.6667, 0.4754], ["Ga", 0.8333, 0.1667, 0.4754], ["N", 0.1667, 0.6667, 0.462], ["N", 0.3333, 1.0, 0.462], ["N", 0.1667, 0.1667, 0.462], ["N", 0.3333, 0.5, 0.462], ["N", 0.5, 0.8333, 0.462], ["N", 0.5, 0.3333, 0.462], ["N", 0.6667, 0.6667, 0.462], ["N", 0.8333, 1.0, 0.462], ["N", 0.6667, 0.1667, 0.462], ["N", 0.8333, 0.5, 0.462], ["N", 0.0, 0.8333, 0.462], ["N", 1.0, 0.3333, 0.462], ["Ga", 0.1667, 0.6667, 0.4214], ["Ga", 0.3333, 1.0, 0.4214], ["Ga", 0.1667, 0.1667, 0.4214], ["Ga", 0.3333, 0.5, 0.4214], ["Ga", 0.5, 0.8333, 0.4214], ["Ga", 0.5, 0.3333, 0.4214], ["Ga", 0.6667, 0.6667, 0.4214], ["Ga", 0.8333, 1.0, 0.4214], ["Ga", 0.6667, 0.1667, 0.4214], ["Ga", 0.8333, 0.5, 0.4214], ["Ga", 0.0, 0.8333, 0.4214], ["Ga", 1.0, 0.3333, 0.4214], ["N", 0.0, 0.5, 0.408], ["N", 0.1667, 0.8333, 0.408], ["N", 0.0, 0.0, 0.408], ["N", 0.1667, 0.3333, 0.408], ["N", 0.3333, 0.6667, 0.408], ["N", 0.3333, 0.1667, 0.408], ["N", 0.5, 0.5, 0.408], ["N", 0.6667, 0.8333, 0.408], ["N", 0.5, 0.0, 0.408], ["N", 0.6667, 0.3333, 0.408], ["N", 0.8333, 0.6667, 0.408], ["N", 0.8333, 0.1667, 0.408], ["Ga", 0.0, 0.5, 0.3674], ["Ga", 0.1667, 0.8333, 0.3674], ["Ga", 0.0, 0.0, 0.3674], ["Ga", 0.1667, 0.3333, 0.3674], ["Ga", 0.3333, 0.6667, 0.3674], ["Ga", 0.3333, 0.1667, 0.3674], ["Ga", 0.5, 0.5, 0.3674], ["Ga", 0.6667, 0.8333, 0.3674], ["Ga", 0.5, 0.0, 0.3674], ["Ga", 0.6667, 0.3333, 0.3674], ["Ga", 0.8333, 0.6667, 0.3674], ["Ga", 0.8333, 0.1667, 0.3674], ["N", 0.1667, 0.6667, 0.3541], ["N", 0.3333, 1.0, 0.3541], ["N", 0.1667, 0.1667, 0.3541], ["N", 0.3333, 0.5, 0.3541], ["N", 0.5, 0.8333, 0.3541], ["N", 0.5, 0.3333, 0.3541], ["N", 0.6667, 0.6667, 0.3541], ["N", 0.8333, 1.0, 0.3541], ["N", 0.6667, 0.1667, 0.3541], ["N", 0.8333, 0.5, 0.3541], ["N", 0.0, 0.8333, 0.3541], ["N", 1.0, 0.3333, 0.3541], ["H", 0.3333, 1.0, 0.3328], ["H", 0.1667, 0.1667, 0.3328], ["H", 0.3333, 0.5, 0.3328], ["H", 0.5, 0.8333, 0.3328], ["H", 0.6667, 0.6667, 0.3328], ["H", 0.6667, 0.1667, 0.3328], ["H", 0.8333, 0.5, 0.3328], ["H", 0.0, 0.8333, 0.3328], ["H", 1.0, 0.3333, 0.3328], ["Ga", 0.9919, 0.4909, 0.0004], ["Ga", 0.1649, 0.8305, 0.0022], ["Ga", 0.9927, 0.9949, 0.0014], ["Ga", 0.1645, 0.3293, 0.0011], ["Ga", 0.3253, 0.6602, 0.0008], ["Ga", 0.3299, 0.1602, 0.0014], ["Ga", 0.4992, 0.4953, 0.999], ["Ga", 0.6596, 0.8188, 0.9988], ["Ga", 0.4981, 0.9912, 0.9981], ["Ga", 0.6613, 0.3245, 0.9977], ["Ga", 0.8354, 0.6606, 0.9995], ["Ga", 0.8295, 0.1597, 0.9989], ["N", 0.1589, 0.6597, 0.0138], ["N", 0.3333, 0.9962, 0.0139], ["N", 0.1629, 0.1614, 0.0132], ["N", 0.3325, 0.4962, 0.0135], ["N", 0.4961, 0.8253, 0.013], ["N", 0.4983, 0.3288, 0.0127], ["N", 0.6658, 0.6582, 0.0134], ["N", 0.824, 0.9914, 0.0131], ["N", 0.6632, 0.1605, 0.0123], ["N", 0.8259, 0.4893, 0.013], ["N", 0.9985, 0.8308, 0.0141], ["N", 0.9962, 0.3249, 0.0135], ["Ga", 0.1657, 0.6655, 0.0543], ["Ga", 0.3342, 0.9998, 0.0542], ["Ga", 0.1663, 0.166, 0.0541], ["Ga", 0.3341, 0.4999, 0.054], ["Ga", 0.5002, 0.833, 0.0535], ["Ga", 0.501, 0.3337, 0.0535], ["Ga", 0.6667, 0.6658, 0.0536], ["Ga", 0.8314, 0.9989, 0.0537], ["Ga", 0.6662, 0.1661, 0.0531], ["Ga", 0.8318, 0.4983, 0.0536], ["Ga", 0.9994, 0.8327, 0.0543], ["Ga", 0.9992, 0.3318, 0.0539], ["N", 0.0, 0.5, 0.0673], ["N", 0.1667, 0.8333, 0.0673], ["N", 0.0, 0.0, 0.0673], ["N", 0.1667, 0.3333, 0.0673], ["N", 0.3333, 0.6667, 0.0673], ["N", 0.3333, 0.1667, 0.0673], ["N", 0.5, 0.5, 0.0673], ["N", 0.6667, 0.8333, 0.0673], ["N", 0.5, 0.0, 0.0673], ["N", 0.6667, 0.3333, 0.0673], ["N", 0.8333, 0.6667, 0.0673], ["N", 0.8333, 0.1667, 0.0673], ["Ga", 0.0, 0.5, 0.108], ["Ga", 0.1667, 0.8333, 0.108], ["Ga", 0.0, 0.0, 0.108], ["Ga", 0.1667, 0.3333, 0.108], ["Ga", 0.3333, 0.6667, 0.108], ["Ga", 0.3333, 0.1667, 0.108], ["Ga", 0.5, 0.5, 0.108], ["Ga", 0.6667, 0.8333, 0.108], ["Ga", 0.5, 0.0, 0.108], ["Ga", 0.6667, 0.3333, 0.108], ["Ga", 0.8333, 0.6667, 0.108], ["Ga", 0.8333, 0.1667, 0.108], ["N", 0.1667, 0.6667, 0.1213], ["N", 0.3333, 1.0, 0.1213], ["N", 0.1667, 0.1667, 0.1213], ["N", 0.3333, 0.5, 0.1213], ["N", 0.5, 0.8333, 0.1213], ["N", 0.5, 0.3333, 0.1213], ["N", 0.6667, 0.6667, 0.1213], ["N", 0.8333, 1.0, 0.1213], ["N", 0.6667, 0.1667, 0.1213], ["N", 0.8333, 0.5, 0.1213], ["N", 0.0, 0.8333, 0.1213], ["N", 1.0, 0.3333, 0.1213], ["Ga", 0.1667, 0.6667, 0.162], ["Ga", 0.3333, 1.0, 0.162], ["Ga", 0.1667, 0.1667, 0.162], ["Ga", 0.3333, 0.5, 0.162], ["Ga", 0.5, 0.8333, 0.162], ["Ga", 0.5, 0.3333, 0.162], ["Ga", 0.6667, 0.6667, 0.162], ["Ga", 0.8333, 1.0, 0.162], ["Ga", 0.6667, 0.1667, 0.162], ["Ga", 0.8333, 0.5, 0.162], ["Ga", 0.0, 0.8333, 0.162], ["Ga", 1.0, 0.3333, 0.162], ["N", 0.0, 0.5, 0.1753], ["N", 0.1667, 0.8333, 0.1753], ["N", 0.0, 0.0, 0.1753], ["N", 0.1667, 0.3333, 0.1753], ["N", 0.3333, 0.6667, 0.1753], ["N", 0.3333, 0.1667, 0.1753], ["N", 0.5, 0.5, 0.1753], ["N", 0.6667, 0.8333, 0.1753], ["N", 0.5, 0.0, 0.1753], ["N", 0.6667, 0.3333, 0.1753], ["N", 0.8333, 0.6667, 0.1753], ["N", 0.8333, 0.1667, 0.1753], ["Ga", 0.0, 0.5, 0.216], ["Ga", 0.1667, 0.8333, 0.216], ["Ga", 0.0, 0.0, 0.216], ["Ga", 0.1667, 0.3333, 0.216], ["Ga", 0.3333, 0.6667, 0.216], ["Ga", 0.3333, 0.1667, 0.216], ["Ga", 0.5, 0.5, 0.216], ["Ga", 0.6667, 0.8333, 0.216], ["Ga", 0.5, 0.0, 0.216], ["Ga", 0.6667, 0.3333, 0.216], ["Ga", 0.8333, 0.6667, 0.216], ["Ga", 0.8333, 0.1667, 0.216], ["N", 0.1667, 0.6667, 0.2293], ["N", 0.3333, 1.0, 0.2293], ["N", 0.1667, 0.1667, 0.2293], ["N", 0.3333, 0.5, 0.2293], ["N", 0.5, 0.8333, 0.2293], ["N", 0.5, 0.3333, 0.2293], ["N", 0.6667, 0.6667, 0.2293], ["N", 0.8333, 1.0, 0.2293], ["N", 0.6667, 0.1667, 0.2293], ["N", 0.8333, 0.5, 0.2293], ["N", 0.0, 0.8333, 0.2293], ["N", 1.0, 0.3333, 0.2293], ["H", 0.3333, 1.0, 0.2505], ["H", 0.1667, 0.1667, 0.2505], ["H", 0.3333, 0.5, 0.2505], ["H", 0.5, 0.8333, 0.2505], ["H", 0.6667, 0.6667, 0.2505], ["H", 0.6667, 0.1667, 0.2505], ["H", 0.8333, 0.5, 0.2505], ["H", 0.0, 0.8333, 0.2505], ["H", 1.0, 0.3333, 0.2505], ["O", 0.9401, 0.8873, 0.8601], ["Ga", 0.4435, 0.1439, 0.7287], ["Ga", 0.9961, 0.5678, 0.6909], ["Ga", 0.3354, 0.8078, 0.6956], ["O", 0.0477, 0.9136, 0.9141], ["O", 0.1224, 0.3504, 0.668], ["Ga", 0.3328, 0.3272, 0.9468], ["Ga", 0.2378, 0.1144, 0.839], ["Ga", 0.5339, 0.336, 0.6435], ["O", 0.6693, 0.8463, 0.7283], ["O", 0.8119, 0.391, 0.8232], ["O", 0.3918, 0.205, 0.8153], ["O", 0.3582, 0.1752, 0.6217], ["O", 0.5362, 0.1728, 0.6592], ["Ga", 0.7956, 0.5607, 0.8811], ["Ga", 0.9684, 0.7278, 0.7465], ["Er", 0.6633, 0.6983, 0.7698], ["N", 0.7308, 0.6563, 0.905], ["O", 0.3395, 0.1755, 0.9621], ["Er", 0.8204, 0.3093, 0.9313], ["Ga", 0.6283, 0.6876, 0.8334], ["O", 0.5627, 0.5392, 0.8063], ["Ga", 0.0493, 0.8523, 0.6437], ["O", 0.9604, 0.6875, 0.6659], ["O", 0.5709, 0.3294, 0.7265], ["O", 0.4186, 0.6023, 0.9097], ["O", 0.1861, 0.5843, 0.8116], ["O", 0.8262, 0.1424, 0.9599], ["Ga", 0.3435, 0.5865, 0.8018], ["Ga", 0.0041, 0.836, 0.95], ["O", 0.3061, 0.2795, 0.8573], ["Ga", 0.2753, 0.5259, 0.6805], ["Ga", 0.3706, 0.0133, 0.6427], ["Ga", 0.0587, 0.8161, 0.8544], ["O", 0.4724, 0.5393, 0.8574], ["Ga", 0.8034, 0.9748, 0.9475], ["Ga", 0.8464, 0.519, 0.639], ["O", 0.7635, 0.0718, 0.6688], ["N", 0.4966, 0.501, 0.9578], ["O", 0.3676, 0.0695, 0.7635], ["O", 0.9834, 0.4546, 0.9629], ["O", 0.7714, 0.8225, 0.8093], ["O", 0.5923, 0.5679, 0.7142], ["O", 0.2772, 0.3959, 0.8086], ["Ga", 0.4387, 0.375, 0.7061], ["N", 0.8737, 0.5767, 0.7187], ["O", 0.8166, 0.0734, 0.848], ["Ga", 0.4757, 0.1368, 0.9467], ["O", 0.899, 0.3911, 0.6722], ["N", 0.6713, 0.8281, 0.6272], ["O", 0.428, 0.892, 0.6637], ["Ga", 0.2172, 0.0732, 0.9022], ["Ga", 0.4681, 0.6594, 0.9469], ["Ga", 0.7016, 0.9891, 0.8795], ["Er", 0.8595, 0.295, 0.861], ["O", 0.5271, 0.4938, 0.6213], ["O", 0.0862, 0.4263, 0.7354], ["Ga", 0.1139, 0.627, 0.8996], ["O", 0.7421, 0.7584, 0.6747], ["Ga", 0.0068, 0.3585, 0.6375], ["Er", 0.2526, 0.4111, 0.8824], ["O", 0.409, 0.5974, 0.766], ["Ga", 0.6748, 0.14, 0.6442], ["O", 0.8742, 0.8271, 0.7494], ["Ga", 0.1479, 0.4827, 0.947], ["O", 0.9935, 0.9809, 0.6283], ["O", 0.2706, 0.797, 0.9079], ["O", 0.1285, 0.3063, 0.6182], ["N", 0.1982, 0.8495, 0.6237], ["O", 0.334, 0.6767, 0.6209], ["O", 0.1648, 0.8396, 0.9629], ["Ga", 0.8884, 0.9711, 0.8316], ["O", 0.7964, 0.4078, 0.892], ["O", 0.645, 0.2953, 0.9579], ["N", 0.4776, 0.9802, 0.959], ["O", 0.4019, 0.3373, 0.6682], ["O", 0.3039, 0.1763, 0.7149], ["O", 0.4619, 0.6535, 0.6684], ["Ga", 0.2499, 0.8948, 0.7474], ["N", 0.3048, 0.6554, 0.9603], ["N", 0.0883, 0.457, 0.9092], ["N", 0.0121, 0.521, 0.6224], ["O", 0.9489, 0.2493, 0.7964], ["Ga", 0.7616, 0.6152, 0.6937], ["O", 0.9685, 0.9783, 0.9628], ["O", 0.2482, 0.2491, 0.9125], ["Ga", 0.7612, 0.2431, 0.7973], ["O", 0.6918, 0.5012, 0.6622], ["Ga", 0.6675, 0.6541, 0.639], ["O", 0.7911, 0.5745, 0.7749], ["Ga", 0.693, 0.6287, 0.9454], ["O", 0.8372, 0.6744, 0.6205], ["Ga", 0.3147, 0.825, 0.9472], ["Ga", 0.8622, 0.9543, 0.7257], ["Ga", 0.178, 0.6778, 0.6377], ["Er", 0.1984, 0.2037, 0.6484], ["O", 0.3268, 0.8952, 0.814], ["Ga", 0.095, 0.2835, 0.8198], ["Ga", 0.8702, 0.85, 0.8958], ["O", 0.0754, 0.0999, 0.822], ["Ga", 0.503, 0.9114, 0.8264], ["Ga", 0.9522, 0.2917, 0.7587], ["N", 0.184, 0.6415, 0.6779], ["N", 0.6011, 0.0854, 0.8088], ["Ga", 0.8262, 0.5615, 0.8138], ["O", 0.5077, 0.9368, 0.8661], ["N", 0.1244, 0.7338, 0.7642], ["O", 0.0745, 0.3438, 0.854], ["N", 0.6562, 0.793, 0.9582], ["Ga", 0.4385, 0.083, 0.7987], ["O", 0.749, 0.5947, 0.8459], ["O", 0.3942, 0.0904, 0.9106], ["Ga", 0.1389, 0.0243, 0.7007], ["O", 0.2009, 0.0035, 0.6652], ["Ga", 0.4958, 0.801, 0.641], ["O", 0.4972, 0.7457, 0.8175], ["O", 0.1853, 0.3458, 0.962], ["N", 0.8583, 0.661, 0.9606], ["O", 0.7426, 0.1552, 0.8965], ["O", 0.839, 0.2087, 0.6218], ["O", 0.3889, 0.9577, 0.7192], ["Ga", 0.829, 0.947, 0.6576], ["Ga", 0.5584, 0.7133, 0.7033], ["N", 0.7845, 0.2956, 0.7597], ["O", 0.3072, 0.4346, 0.7105], ["Ga", 0.1653, 0.7287, 0.8012], ["Ga", 0.3721, 0.9559, 0.8835], ["O", 0.6632, 0.8067, 0.8667], ["O", 0.0133, 0.7181, 0.8213], ["O", 0.6911, 0.3564, 0.6206], ["O", 0.1114, 0.8765, 0.7216], ["Ga", 0.5697, 0.6467, 0.8881], ["Er", 0.9413, 0.2313, 0.697], ["Ga", 0.7545, 0.4301, 0.7451], ["N", 0.9729, 0.0313, 0.69], ["Ga", 0.2776, 0.5329, 0.7391], ["O", 0.8138, 0.9679, 0.909], ["O", 0.3825, 0.697, 0.7168], ["N", 0.227, 0.9812, 0.8657], ["Ga", 0.4258, 0.3907, 0.8272], ["O", 0.921, 0.136, 0.7377], ["O", 0.0013, 0.6702, 0.8796], ["O", 0.5288, 0.0055, 0.6197]]}, "structure_after_r2scan": {"lattice_angstrom": [[9.567, 5.524, 0.0], [-9.567, 5.524, 0.0], [0.0, 0.0, 48.097]], "sites_fractional": [["Ga", 0.006, 0.5088, 0.5828], ["Ga", 0.1767, 0.8403, 0.5843], ["Ga", 0.0019, 0.0008, 0.5866], ["Ga", 0.1684, 0.3344, 0.5811], ["Ga", 0.3374, 0.6698, 0.5824], ["Ga", 0.3409, 0.1709, 0.5832], ["Ga", 0.5066, 0.5026, 0.5836], ["Ga", 0.6723, 0.8395, 0.5867], ["Ga", 0.5086, 0.0059, 0.5816], ["Ga", 0.674, 0.3393, 0.583], ["Ga", 0.8372, 0.6712, 0.5822], ["Ga", 0.8394, 0.1766, 0.5832], ["N", 0.1731, 0.6733, 0.5694], ["N", 0.3405, 0.0052, 0.5697], ["N", 0.169, 0.1644, 0.5708], ["N", 0.3387, 0.5024, 0.5704], ["N", 0.5068, 0.8363, 0.5703], ["N", 0.5059, 0.3368, 0.5698], ["N", 0.6706, 0.6738, 0.5704], ["N", 0.8388, 0.0059, 0.5723], ["N", 0.6735, 0.1736, 0.5692], ["N", 0.8382, 0.5055, 0.5694], ["N", 0.0069, 0.8394, 0.5711], ["N", 0.004, 0.3406, 0.569], ["Ga", 0.1673, 0.6677, 0.5292], ["Ga", 0.3339, 0.0004, 0.5294], ["Ga", 0.1664, 0.165, 0.5298], ["Ga", 0.3345, 0.5006, 0.5294], ["Ga", 0.5016, 0.8336, 0.5296], ["Ga", 0.5008, 0.3337, 0.5294], ["Ga", 0.6669, 0.6681, 0.5298], ["Ga", 0.834, 0.0003, 0.5305], ["Ga", 0.6678, 0.168, 0.529], ["Ga", 0.8339, 0.5006, 0.5291], ["Ga", 0.0014, 0.8348, 0.53], ["Ga", 0.9999, 0.3343, 0.529], ["N", 0.0, 0.5, 0.516], ["N", 0.1667, 0.8333, 0.516], ["N", 0.0, 0.0, 0.516], ["N", 0.1667, 0.3333, 0.516], ["N", 0.3333, 0.6667, 0.516], ["N", 0.3333, 0.1667, 0.516], ["N", 0.5, 0.5, 0.516], ["N", 0.6667, 0.8333, 0.516], ["N", 0.5, 0.0, 0.516], ["N", 0.6667, 0.3333, 0.516], ["N", 0.8333, 0.6667, 0.516], ["N", 0.8333, 0.1667, 0.516], ["Ga", 0.0, 0.5, 0.4754], ["Ga", 0.1667, 0.8333, 0.4754], ["Ga", 0.0, 0.0, 0.4754], ["Ga", 0.1667, 0.3333, 0.4754], ["Ga", 0.3333, 0.6667, 0.4754], ["Ga", 0.3333, 0.1667, 0.4754], ["Ga", 0.5, 0.5, 0.4754], ["Ga", 0.6667, 0.8333, 0.4754], ["Ga", 0.5, 0.0, 0.4754], ["Ga", 0.6667, 0.3333, 0.4754], ["Ga", 0.8333, 0.6667, 0.4754], ["Ga", 0.8333, 0.1667, 0.4754], ["N", 0.1667, 0.6667, 0.462], ["N", 0.3333, 1.0, 0.462], ["N", 0.1667, 0.1667, 0.462], ["N", 0.3333, 0.5, 0.462], ["N", 0.5, 0.8333, 0.462], ["N", 0.5, 0.3333, 0.462], ["N", 0.6667, 0.6667, 0.462], ["N", 0.8333, 1.0, 0.462], ["N", 0.6667, 0.1667, 0.462], ["N", 0.8333, 0.5, 0.462], ["N", 0.0, 0.8333, 0.462], ["N", 1.0, 0.3333, 0.462], ["Ga", 0.1667, 0.6667, 0.4214], ["Ga", 0.3333, 1.0, 0.4214], ["Ga", 0.1667, 0.1667, 0.4214], ["Ga", 0.3333, 0.5, 0.4214], ["Ga", 0.5, 0.8333, 0.4214], ["Ga", 0.5, 0.3333, 0.4214], ["Ga", 0.6667, 0.6667, 0.4214], ["Ga", 0.8333, 1.0, 0.4214], ["Ga", 0.6667, 0.1667, 0.4214], ["Ga", 0.8333, 0.5, 0.4214], ["Ga", 0.0, 0.8333, 0.4214], ["Ga", 1.0, 0.3333, 0.4214], ["N", 0.0, 0.5, 0.408], ["N", 0.1667, 0.8333, 0.408], ["N", 0.0, 0.0, 0.408], ["N", 0.1667, 0.3333, 0.408], ["N", 0.3333, 0.6667, 0.408], ["N", 0.3333, 0.1667, 0.408], ["N", 0.5, 0.5, 0.408], ["N", 0.6667, 0.8333, 0.408], ["N", 0.5, 0.0, 0.408], ["N", 0.6667, 0.3333, 0.408], ["N", 0.8333, 0.6667, 0.408], ["N", 0.8333, 0.1667, 0.408], ["Ga", 0.0, 0.5, 0.3674], ["Ga", 0.1667, 0.8333, 0.3674], ["Ga", 0.0, 0.0, 0.3674], ["Ga", 0.1667, 0.3333, 0.3674], ["Ga", 0.3333, 0.6667, 0.3674], ["Ga", 0.3333, 0.1667, 0.3674], ["Ga", 0.5, 0.5, 0.3674], ["Ga", 0.6667, 0.8333, 0.3674], ["Ga", 0.5, 0.0, 0.3674], ["Ga", 0.6667, 0.3333, 0.3674], ["Ga", 0.8333, 0.6667, 0.3674], ["Ga", 0.8333, 0.1667, 0.3674], ["N", 0.1667, 0.6667, 0.3541], ["N", 0.3333, 1.0, 0.3541], ["N", 0.1667, 0.1667, 0.3541], ["N", 0.3333, 0.5, 0.3541], ["N", 0.5, 0.8333, 0.3541], ["N", 0.5, 0.3333, 0.3541], ["N", 0.6667, 0.6667, 0.3541], ["N", 0.8333, 1.0, 0.3541], ["N", 0.6667, 0.1667, 0.3541], ["N", 0.8333, 0.5, 0.3541], ["N", 0.0, 0.8333, 0.3541], ["N", 1.0, 0.3333, 0.3541], ["H", 0.3333, 1.0, 0.3328], ["H", 0.1667, 0.1667, 0.3328], ["H", 0.3333, 0.5, 0.3328], ["H", 0.5, 0.8333, 0.3328], ["H", 0.6667, 0.6667, 0.3328], ["H", 0.6667, 0.1667, 0.3328], ["H", 0.8333, 0.5, 0.3328], ["H", 0.0, 0.8333, 0.3328], ["H", 1.0, 0.3333, 0.3328], ["Ga", 0.9908, 0.4929, 0.0004], ["Ga", 0.1631, 0.833, 0.002], ["Ga", 0.9912, 0.9975, 0.0014], ["Ga", 0.1633, 0.3321, 0.0011], ["Ga", 0.3239, 0.663, 0.0007], ["Ga", 0.3288, 0.1631, 0.0013], ["Ga", 0.498, 0.498, 0.9989], ["Ga", 0.6585, 0.8217, 0.9987], ["Ga", 0.4968, 0.9941, 0.9979], ["Ga", 0.6605, 0.3271, 0.9976], ["Ga", 0.8346, 0.6632, 0.9992], ["Ga", 0.8283, 0.1628, 0.9989], ["N", 0.1574, 0.6622, 0.0137], ["N", 0.3318, 0.9986, 0.0138], ["N", 0.1618, 0.164, 0.0132], ["N", 0.3316, 0.499, 0.0135], ["N", 0.4951, 0.8281, 0.0129], ["N", 0.4977, 0.3314, 0.0127], ["N", 0.665, 0.6608, 0.0133], ["N", 0.8228, 0.9941, 0.0131], ["N", 0.6621, 0.1629, 0.0122], ["N", 0.825, 0.4919, 0.0129], ["N", 0.9972, 0.8332, 0.0141], ["N", 0.9952, 0.3272, 0.0136], ["Ga", 0.1654, 0.6658, 0.0542], ["Ga", 0.334, 0.0, 0.0541], ["Ga", 0.1661, 0.1664, 0.0541], ["Ga", 0.334, 0.5004, 0.0539], ["Ga", 0.5, 0.8333, 0.0534], ["Ga", 0.501, 0.3341, 0.0535], ["Ga", 0.6666, 0.6661, 0.0536], ["Ga", 0.831, 0.9992, 0.0537], ["Ga", 0.6659, 0.1663, 0.053], ["Ga", 0.8316, 0.4986, 0.0535], ["Ga", 0.9993, 0.833, 0.0543], ["Ga", 0.999, 0.3321, 0.054], ["N", 0.0, 0.5, 0.0673], ["N", 0.1667, 0.8333, 0.0673], ["N", 0.0, 0.0, 0.0673], ["N", 0.1667, 0.3333, 0.0673], ["N", 0.3333, 0.6667, 0.0673], ["N", 0.3333, 0.1667, 0.0673], ["N", 0.5, 0.5, 0.0673], ["N", 0.6667, 0.8333, 0.0673], ["N", 0.5, 0.0, 0.0673], ["N", 0.6667, 0.3333, 0.0673], ["N", 0.8333, 0.6667, 0.0673], ["N", 0.8333, 0.1667, 0.0673], ["Ga", 0.0, 0.5, 0.108], ["Ga", 0.1667, 0.8333, 0.108], ["Ga", 0.0, 0.0, 0.108], ["Ga", 0.1667, 0.3333, 0.108], ["Ga", 0.3333, 0.6667, 0.108], ["Ga", 0.3333, 0.1667, 0.108], ["Ga", 0.5, 0.5, 0.108], ["Ga", 0.6667, 0.8333, 0.108], ["Ga", 0.5, 0.0, 0.108], ["Ga", 0.6667, 0.3333, 0.108], ["Ga", 0.8333, 0.6667, 0.108], ["Ga", 0.8333, 0.1667, 0.108], ["N", 0.1667, 0.6667, 0.1213], ["N", 0.3333, 1.0, 0.1213], ["N", 0.1667, 0.1667, 0.1213], ["N", 0.3333, 0.5, 0.1213], ["N", 0.5, 0.8333, 0.1213], ["N", 0.5, 0.3333, 0.1213], ["N", 0.6667, 0.6667, 0.1213], ["N", 0.8333, 1.0, 0.1213], ["N", 0.6667, 0.1667, 0.1213], ["N", 0.8333, 0.5, 0.1213], ["N", 0.0, 0.8333, 0.1213], ["N", 1.0, 0.3333, 0.1213], ["Ga", 0.1667, 0.6667, 0.162], ["Ga", 0.3333, 1.0, 0.162], ["Ga", 0.1667, 0.1667, 0.162], ["Ga", 0.3333, 0.5, 0.162], ["Ga", 0.5, 0.8333, 0.162], ["Ga", 0.5, 0.3333, 0.162], ["Ga", 0.6667, 0.6667, 0.162], ["Ga", 0.8333, 1.0, 0.162], ["Ga", 0.6667, 0.1667, 0.162], ["Ga", 0.8333, 0.5, 0.162], ["Ga", 0.0, 0.8333, 0.162], ["Ga", 1.0, 0.3333, 0.162], ["N", 0.0, 0.5, 0.1753], ["N", 0.1667, 0.8333, 0.1753], ["N", 0.0, 0.0, 0.1753], ["N", 0.1667, 0.3333, 0.1753], ["N", 0.3333, 0.6667, 0.1753], ["N", 0.3333, 0.1667, 0.1753], ["N", 0.5, 0.5, 0.1753], ["N", 0.6667, 0.8333, 0.1753], ["N", 0.5, 0.0, 0.1753], ["N", 0.6667, 0.3333, 0.1753], ["N", 0.8333, 0.6667, 0.1753], ["N", 0.8333, 0.1667, 0.1753], ["Ga", 0.0, 0.5, 0.216], ["Ga", 0.1667, 0.8333, 0.216], ["Ga", 0.0, 0.0, 0.216], ["Ga", 0.1667, 0.3333, 0.216], ["Ga", 0.3333, 0.6667, 0.216], ["Ga", 0.3333, 0.1667, 0.216], ["Ga", 0.5, 0.5, 0.216], ["Ga", 0.6667, 0.8333, 0.216], ["Ga", 0.5, 0.0, 0.216], ["Ga", 0.6667, 0.3333, 0.216], ["Ga", 0.8333, 0.6667, 0.216], ["Ga", 0.8333, 0.1667, 0.216], ["N", 0.1667, 0.6667, 0.2293], ["N", 0.3333, 1.0, 0.2293], ["N", 0.1667, 0.1667, 0.2293], ["N", 0.3333, 0.5, 0.2293], ["N", 0.5, 0.8333, 0.2293], ["N", 0.5, 0.3333, 0.2293], ["N", 0.6667, 0.6667, 0.2293], ["N", 0.8333, 1.0, 0.2293], ["N", 0.6667, 0.1667, 0.2293], ["N", 0.8333, 0.5, 0.2293], ["N", 0.0, 0.8333, 0.2293], ["N", 1.0, 0.3333, 0.2293], ["H", 0.3333, 1.0, 0.2505], ["H", 0.1667, 0.1667, 0.2505], ["H", 0.3333, 0.5, 0.2505], ["H", 0.5, 0.8333, 0.2505], ["H", 0.6667, 0.6667, 0.2505], ["H", 0.6667, 0.1667, 0.2505], ["H", 0.8333, 0.5, 0.2505], ["H", 0.0, 0.8333, 0.2505], ["H", 1.0, 0.3333, 0.2505], ["O", 0.9352, 0.8975, 0.8601], ["Ga", 0.4387, 0.1493, 0.7285], ["Ga", 0.9938, 0.5744, 0.6923], ["Ga", 0.3338, 0.812, 0.6957], ["O", 0.0424, 0.9219, 0.9139], ["O", 0.1147, 0.3492, 0.6681], ["Ga", 0.33, 0.3333, 0.9465], ["Ga", 0.2316, 0.124, 0.8388], ["Ga", 0.5308, 0.3392, 0.6445], ["O", 0.6653, 0.8527, 0.7285], ["O", 0.8127, 0.4025, 0.8243], ["O", 0.384, 0.2165, 0.8147], ["O", 0.354, 0.1785, 0.6221], ["O", 0.531, 0.1758, 0.6602], ["Ga", 0.7925, 0.5679, 0.8812], ["Ga", 0.9625, 0.7363, 0.7473], ["Er", 0.6598, 0.7077, 0.771], ["N", 0.726, 0.6624, 0.9049], ["O", 0.3384, 0.1827, 0.9622], ["Er", 0.8181, 0.3155, 0.9314], ["Ga", 0.6209, 0.6991, 0.8335], ["O", 0.5572, 0.5513, 0.8065], ["Ga", 0.0493, 0.8552, 0.6439], ["O", 0.9618, 0.6908, 0.666], ["O", 0.5662, 0.3348, 0.7263], ["O", 0.4135, 0.6042, 0.9099], ["O", 0.1843, 0.5994, 0.8126], ["O", 0.8223, 0.1475, 0.9599], ["Ga", 0.3394, 0.5989, 0.8021], ["Ga", 0.0012, 0.8411, 0.9495], ["O", 0.2986, 0.2881, 0.8574], ["Ga", 0.2679, 0.5254, 0.681], ["Ga", 0.3702, 0.0156, 0.6428], ["Ga", 0.0542, 0.8264, 0.8546], ["O", 0.4635, 0.548, 0.8573], ["Ga", 0.8004, 0.9804, 0.9474], ["Ga", 0.8478, 0.5149, 0.6412], ["O", 0.7592, 0.0788, 0.6684], ["N", 0.494, 0.5059, 0.9579], ["O", 0.3662, 0.0756, 0.7634], ["O", 0.9798, 0.4572, 0.9629], ["O", 0.7654, 0.8327, 0.8094], ["O", 0.586, 0.5717, 0.7148], ["O", 0.271, 0.4078, 0.8088], ["Ga", 0.432, 0.3793, 0.7065], ["N", 0.8692, 0.5847, 0.7196], ["O", 0.8112, 0.0837, 0.8484], ["Ga", 0.4728, 0.1421, 0.9465], ["O", 0.891, 0.3994, 0.6729], ["N", 0.6693, 0.8287, 0.6275], ["O", 0.4254, 0.8916, 0.6634], ["Ga", 0.2119, 0.082, 0.9018], ["Ga", 0.4639, 0.6629, 0.9469], ["Ga", 0.696, 0.9981, 0.8799], ["Er", 0.8561, 0.3039, 0.8617], ["O", 0.5301, 0.4958, 0.6215], ["O", 0.0823, 0.4395, 0.7355], ["Ga", 0.1082, 0.632, 0.8994], ["O", 0.7405, 0.7611, 0.6748], ["Ga", 0.0126, 0.3591, 0.636], ["Er", 0.2478, 0.418, 0.8826], ["O", 0.4066, 0.6071, 0.7665], ["Ga", 0.674, 0.1515, 0.6434], ["O", 0.8681, 0.8357, 0.7503], ["Ga", 0.1449, 0.4877, 0.9468], ["O", 0.9954, 0.9839, 0.6279], ["O", 0.2656, 0.8033, 0.9078], ["O", 0.1357, 0.3086, 0.6182], ["N", 0.1983, 0.8519, 0.6241], ["O", 0.3325, 0.6778, 0.6212], ["O", 0.161, 0.8439, 0.9628], ["Ga", 0.8829, 0.9817, 0.8317], ["O", 0.7974, 0.4173, 0.8927], ["O", 0.6444, 0.2991, 0.9577], ["N", 0.4743, 0.9849, 0.9588], ["O", 0.3962, 0.3419, 0.6685], ["O", 0.2978, 0.1813, 0.7151], ["O", 0.4561, 0.6533, 0.6695], ["Ga", 0.2446, 0.9018, 0.7473], ["N", 0.3016, 0.6605, 0.9604], ["N", 0.0855, 0.4635, 0.9092], ["N", 0.0135, 0.5215, 0.6227], ["O", 0.9452, 0.2603, 0.796], ["Ga", 0.7544, 0.6177, 0.6946], ["O", 0.964, 0.9813, 0.963], ["O", 0.2448, 0.2586, 0.9123], ["Ga", 0.7591, 0.2542, 0.7981], ["O", 0.6896, 0.5037, 0.6628], ["Ga", 0.6722, 0.6566, 0.6392], ["O", 0.7835, 0.5835, 0.7755], ["Ga", 0.6906, 0.6363, 0.9452], ["O", 0.8371, 0.6715, 0.6208], ["Ga", 0.3112, 0.8297, 0.9468], ["Ga", 0.8577, 0.963, 0.7262], ["Ga", 0.1767, 0.6799, 0.6385], ["Er", 0.1974, 0.204, 0.6488], ["O", 0.3225, 0.9082, 0.8144], ["Ga", 0.0891, 0.2948, 0.8201], ["Ga", 0.8635, 0.8563, 0.8955], ["O", 0.0693, 0.1105, 0.8221], ["Ga", 0.4987, 0.9243, 0.8268], ["Ga", 0.9465, 0.3019, 0.7581], ["N", 0.1812, 0.6434, 0.6788], ["N", 0.5972, 0.1007, 0.8104], ["Ga", 0.822, 0.5708, 0.8144], ["O", 0.5034, 0.947, 0.8667], ["N", 0.1196, 0.7416, 0.7645], ["O", 0.0688, 0.3523, 0.8547], ["N", 0.6527, 0.7975, 0.9581], ["Ga", 0.4347, 0.0955, 0.799], ["O", 0.7429, 0.6022, 0.8463], ["O", 0.3886, 0.0981, 0.9107], ["Ga", 0.1325, 0.0297, 0.7007], ["O", 0.1967, 0.0069, 0.6656], ["Ga", 0.4934, 0.7963, 0.6419], ["O", 0.4922, 0.7584, 0.818], ["O", 0.1831, 0.3512, 0.9622], ["N", 0.8557, 0.6662, 0.9603], ["O", 0.7415, 0.1655, 0.897], ["O", 0.8421, 0.2111, 0.6216], ["O", 0.3811, 0.9631, 0.7185], ["Ga", 0.8243, 0.9502, 0.6584], ["Ga", 0.5513, 0.7161, 0.7046], ["N", 0.7784, 0.3047, 0.7604], ["O", 0.3018, 0.4402, 0.7114], ["Ga", 0.1609, 0.7412, 0.8016], ["Ga", 0.3656, 0.9638, 0.8837], ["O", 0.6579, 0.8144, 0.8672], ["O", 0.0081, 0.7299, 0.8214], ["O", 0.6904, 0.3511, 0.6219], ["O", 0.1041, 0.8845, 0.7223], ["Ga", 0.5644, 0.6514, 0.888], ["Er", 0.93, 0.2342, 0.6957], ["Ga", 0.7481, 0.4385, 0.7457], ["N", 0.9671, 0.0381, 0.69], ["Ga", 0.2739, 0.542, 0.7397], ["O", 0.8074, 0.9736, 0.9092], ["O", 0.3814, 0.7066, 0.7181], ["N", 0.2224, 0.9919, 0.8658], ["Ga", 0.4188, 0.4009, 0.8271], ["O", 0.9132, 0.1469, 0.7365], ["O", 0.998, 0.6799, 0.8797], ["O", 0.5276, 0.0171, 0.6196]]}, "definitions": "The barrier for holes is the channel's valence edge less the insulator's, and that for electrons is the insulator's conduction edge less the channel's. By our own rule, the glass's valence edge passes over one filled level for every 20 anions, which in oxides usually puts it 0.2 to 0.7 eV under the highest, and with nitrogen can put it further. Its conduction edge passes over up to as many empty levels that are spread over fewer than ten atoms.", "run_times": ["r²SCAN and HSE06 on the channel's crystal in our DFT code (4 atoms): 11 s on 16 vCPUs (Intel Xeon).", "melt, quench and vibrations of the glass with PET-MAD, 6 runs (123 atoms): 2,639 to 4,099 s each on 4 vCPUs (AMD EPYC).", "r²SCAN relaxation of the glass in our DFT code, 6 runs (123 atoms): 236 to 923 s each on 16 vCPUs (Intel Xeon).", "levels of the glass in our DFT code, once with HSE06 and twice with dielectric-dependent PBE0, 6 runs (123 atoms): 401 to 797 s each on 16 vCPUs (AMD EPYC, Intel Xeon).", "melt and quench of the insulator on the channel with PET-MAD, 10 runs (311 atoms): 807 to 2,038 s each on 16 vCPUs (AMD EPYC, Intel Xeon).", "r²SCAN relaxation of the stack in our DFT code, 10 runs (401 atoms): 485 to 1,051 s each on 16 vCPUs (AMD EPYC, Intel Xeon)."]}